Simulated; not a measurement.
{"formula": "BaGdCuTeSe2", "space_group": "Cmcm", "property": "magnetic ordering temperature, exchange couplings and magnons", "method": {"name": "r²SCAN+rVV10 fit to collinear orders' energies, with a classical Monte Carlo", "program": "The DFT code and UppASD 6.0.2", "known_error": "Our tests had too few crystals with such spins to give its error."}, "notes": ["The couplings are from the energies of collinear orders, with the relaxed crystal held. 12 runs were made, in cells of up to 24 atoms. The k-meshes have 12 to 24 points.", "The Curie–Weiss temperature is much rougher than an ordering temperature, and can have the wrong sign where couplings compete.", "With the same couplings, quantum spins S would have mean-field and Curie–Weiss temperatures (S + 1)/S times as large as these classical ones.", "The model leaves out the spins' dipolar energy, which matters where they order at a few kelvin.", "The values leave out spin–orbit coupling.", "The remaining notes are on the crystal's structure and ground state.", "Without spin–orbit coupling, a narrow gap in r²SCAN+rVV10 of a compound of Sb, Te, Hg or Tl can be too wide as well as too narrow.", "r²SCAN+rVV10 can choose the wrong magnetic order, or give one to a crystal that really has none."], "caution": "Some of these results are doubtful; see the notes after them.", "structure": {"cell": {"a": 4.234, "b": 14.369, "c": 11.212}, "sites": [["Ba", "4c", 0, 0.2319, 0.25], ["Gd", "4a", 0, 0, 0], ["Cu", "4c", 0, 0.5288, 0.25], ["Te", "4c", 0, 0.9192, 0.25], ["Se", "8f", 0, 0.3725, 0.5701]], "relaxed_in": "r²SCAN+rVV10", "starting_structure": "a calculated one from the Open Quantum Materials Database"}, "values": {"neel_temperature_K": null}, "ground_state": {"method": "r²SCAN+rVV10", "program": "dft", "energy_above_hull_meV_per_atom": 31, "magnetic_order": "antiferromagnetic"}, "notes_on_the_results": {"notes": ["The fit is too poor for any of the figures below to be given as a value. Such a misfit comes from couplings of more than two spins, from orbitals that are filled differently in different orders, or from longer couplings than could be fitted.", "They are fitted to E = −Σ J e·e over pairs of unit vectors, so a positive J favours parallel spins. There are 4 couplings, out to 7.5 Å, which take in those of longer bonds. Of the couplings, 2 are too small to tell from none, and taken as none. The model lacks a coupling between spins two steps apart along a row of neighbours, at 8.5 Å, which no order in a merely doubled cell can show. The fit misses the energies by 0.08 meV per spin, where those energies span 1.4 meV per spin. The spins are Gd 7.0 μB, by the orders' net moments.", "The chief couplings in meV, each with the first atom's number of such neighbours and how their spins lie: Gd–Gd −0.31 (2 at 4.23 Å, opposed), −0.41 (2 at 5.61 Å, opposed).", "All of one atom's couplings add up to: Gd +1.43 meV. In such a sum each counts as positive where it favours this order. In the model, parallel spins lie 1.4 meV per spin above this order, with the structure held.", "In the model this order is stable against every small turn, so no spiral, canting or other order lies lower.", "In a classical Monte Carlo (UppASD) it orders at 2.3 K, against 5.5 K in mean field. In one direction its order has next to no stiffness, since its layers or chains are hardly coupled or since couplings cancel, and a lone layer or chain of such spins never quite orders. So the Monte Carlo's figure is only an estimate: the temperature at which the order spreads across the finite sample that was simulated, or across one of its layers. Whether and where the real crystal orders would depend on its anisotropy and on quantum fluctuations, which are left out. The Curie–Weiss temperature is −5.5 K for these classical spins.", "Magnons, by UppASD's linear spin-wave theory without anisotropy: their band is 0.41 meV wide, and long waves travel at 0.26 km/s in the fastest direction. The long waves' speed in the slowest direction couldn't be settled."]}, "run_times": {"this_property": ["r²SCAN+rVV10 single point, 7 runs (24 atoms, spin-polarised): from 20 s (12 k-points) to 29 s (24 k-points) on 16 vCPUs (Intel Xeon), summing to 2.7 min.", "r²SCAN+rVV10 single point, 5 runs (spin-polarised): from 42 s (12 atoms, 24 k-points) to 97 s (24 atoms, 12 k-points) on 4 vCPUs (Intel Xeon), summing to 5.6 min.", "UppASD, classical Heisenberg Monte Carlo temperature scan with the model's ground state and spin waves (4 spins and 8 couplings per cell, supercells of some thousands of spins): 28 s on 16 vCPUs (Intel Xeon).", "Together these used 73 vCPU-minutes."]}}